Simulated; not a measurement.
{"formula": "Sr2ScMoO6", "space_group": "C2/m", "property": "magnetic ground state among collinear orders", "method": {"name": "r²SCAN+U (U = 2.7 eV on Mo)", "program": "dft", "known_error": "On oxides and halides with a U in our tests, it told rightly whether a magnet has a net moment or is an antiferromagnet in 158 of 184, missed measured ordered moments by 0.3 μB on average, and gave an order to 10 of 11 that really have none. Its competing phases and elements may have used one too. Put on one zero, their energies agreed within 0.13 meV per atom in nine of ten, but about one magnetic run in fifty ended in another state."}, "notes": ["The moments are spins alone, and a site's is that within a sphere whose radius is about 0.4 of its atom's shortest bond. That holds only a third to three quarters of a 4d or 5d ion's spin.", "The gap in r²SCAN+U may be too narrow, but a U on Mo or W can also open a gap in a crystal that is really a metal.", "A U can give moments to a compound with one d electron that really has none, as it does the metal SrVO₃, and VO₂, whose ions really pair."], "caution": "Some of these results are doubtful; see the notes after them.", "structure": {"cell": {"a": 9.751, "b": 5.711, "c": 5.735, "beta": 126.01}, "sites": [["Sr", "4i", 0.2494, 0, 0.7417], ["Sc", "2a", 0, 0, 0], ["Mo", "2d", 0, 0.5, 0.5], ["O", "4i", 0.263, 0, 0.2002], ["O", "8j", 0.0342, 0.2542, 0.289]], "relaxed_in": "r²SCAN+U (U = 2.7 eV on Mo)", "starting_structure": "a calculated one from the Alexandria database"}, "values": {"magnetic_order": "antiferromagnetic", "kind_of_order_is_decided_in_this_method": true, "net_moment_μB_per_formula_unit": 0.0, "site_moments_μB": {"Mo": [0.51, -0.51]}, "list_of_orders": [{"order": "the ground state's order (spins opposed in half of the Mo–Mo pairs at 5.65 Å, all at 5.71 Å and all at 5.73 Å)", "energy_meV_per_magnetic_atom": -17.1}, {"order": "spins opposed in half of the Mo–Mo pairs at 5.65 Å, all at 5.71 Å and none at 5.73 Å", "energy_meV_per_magnetic_atom": -10.3}, {"order": "spins opposed in half of the Mo–Mo pairs at 5.65 Å, none at 5.71 Å and all at 5.73 Å", "energy_meV_per_magnetic_atom": -6.3}, {"order": "parallel spins", "energy_meV_per_magnetic_atom": 0}, {"order": "spins opposed in all of the Mo–Mo pairs at 5.65 Å, none at 5.71 Å and none at 5.73 Å", "energy_meV_per_magnetic_atom": 2.0}]}, "ground_state": {"method": "r²SCAN+U", "program": "dft", "energy_above_hull_meV_per_atom": 0}, "notes_on_the_results": {"notes": ["By their coarse meshes of k-points, the list's energies can be several meV off.", "Spins are opposed in half of the Mo–Mo pairs at 5.65 Å and in all at 5.71 Å. The spins form alternating (1 1 −1) layers, 4.0 Å apart.", "This is the lowest state found from seven collinear starts. The list's distances and energies, per Mo, are from rougher runs with fewer k-points, on the structure relaxed from parallel spins. With the two compared states relaxed and with the full k-points, this state lies 17.8 meV per Mo below parallel spins. The list leaves out the state without moments, which lies at +510.", "In its magnetic order, a distortion strains the crystal by up to 0.3% and shifts atoms by up to 0.06 Å, which is averaged out in the structure that is given.", "The electrons with a U may settle in several states, and this is the lowest that a search found in this cell."]}}